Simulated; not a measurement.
{"formula": "Ag3PSe4", "space_group": "P-43n", "property": "large polarons", "method": {"name": "r²SCAN, by Fröhlich's model and Feynman's solution of it, from the band masses, the Born charges and the vibrations at Γ", "program": "dft", "known_error": "In our tests on six simple semiconductors and halides, the electrons' coupling lay within 20% of the value that follows from measurements in five (listed by Devreese, arXiv:cond-mat/0004497) and was half of it in CuCl (whose measured phonon we took from memory), and holes, edges of d or f bands and compounds of Pb, Bi or Po weren't tested."}, "notes": ["Spin–orbit coupling is left out. Where an edge is made of the levels of Se, other than s levels, it can change that carrier's mass severalfold, and the other values change with the mass.", "Masses are in electron masses, at the polar phonons' energy from each band edge, and α is the Fröhlich coupling. The model leaves out short-range forces, which can trap a carrier whatever its α.", "The remaining notes are on the crystal's structure and ground state.", "r²SCAN puts Cu's and Ag's filled d levels too high, so such a compound's gap is typically 0.6 to 1.1 eV too narrow, and can close."], "caution": "Some of these results are doubtful; see the notes after them.", "values": {"electron_frohlich_coupling": null, "electron_polaron_binding_meV": null, "electron_polaron_mass_m_e": null, "hole_frohlich_coupling": null, "hole_polaron_binding_meV": null, "hole_polaron_mass_m_e": null, "mean_longitudinal_polar_phonon_meV": null}, "structure": {"cell": {"a": 7.259}, "sites": [["Ag", "6c", 0.25, 0.5, 0], ["P", "2a", 0, 0, 0], ["Se", "8e", 0.1773, 0.1773, 0.1773]], "relaxed_in": "r²SCAN", "starting_structure": "a calculated one from the Open Quantum Materials Database"}, "ground_state": {"method": "r²SCAN", "program": "dft", "energy_above_hull_meV_per_atom": 31, "magnetic_order": "none"}, "notes_on_the_results": {"notes": ["A vibration at Γ is too near zero to tell whether the crystal would distort. It lies at 19i cm⁻¹, and its kinetic energy is 100% Ag.", "ε∞ is 8.31. What follows is for the undistorted crystal, and leaves out any vibration that stays imaginary with the long wave's own field. By the others, 1/ε∞ − 1/ε₀, as a mean over directions, is 0.0446. The longitudinal polar modes that screen most lie between 5 and 49 meV. One mean stands for them only roughly. Of all this, only ε∞ counts as a value.", "Electrons, at Γ: the conductivity mass is 0.16, and α uses ⟨√m⟩² = 0.16. Summed over the polar modes, α is 0.60, and with a mean phonon of 13 meV the length √(ħ/2mω) is 42.9 Å. The polaron is bound by 8.0 meV, and its mass is 0.17. None of these numbers for the electrons counts as a value, since the crystal may distort.", "Holes, at Γ: the conductivity mass is 0.48, and α uses ⟨√m⟩² = 0.45, over 3 bands. Summed over the polar modes, α is 1.01, and with a mean phonon of 13 meV the length √(ħ/2mω) is 25.2 Å. The polaron is bound by 13.7 meV, and its mass is 0.57. Another valley at M, 0.08 eV further from the gap, is left out. None of these numbers for the holes counts as a value, since the crystal may distort.", "With so narrow a calculated gap, ε∞ and a light band's mass can be far off, and the polarons' values with them.", "The remaining notes are on the crystal's structure and ground state.", "Another structure of this formula, one from the Materials Project in space group Pmn2_1, lies 28 meV per atom below the crystal."]}, "run_times": {"this_property": ["r²SCAN DFPT Γ-point phonons, permittivity and Born charges with their ground state (16 atoms, 5×5×5 k-mesh, further k-points of its own for the field's response): 4.0 min on 16 vCPUs (AMD EPYC).", "r²SCAN single point with band energies (16 atoms, 54 k-points, bands at 49 k-points): 24 s on 16 vCPUs (AMD EPYC).", "r²SCAN single point with band energies, 3 runs (16 atoms, 54 k-points, bands at 4 k-points): 21 to 23 s each on 4 vCPUs (AMD EPYC), summing to 67 s.", "Together these used 75 vCPU-minutes."]}}